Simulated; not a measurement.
{"formula": "Bi3S4Cl", "space_group": "C2/m", "property": "band gap", "method": {"name": "HSE06, without phonons or spin–orbit coupling, but for the values that name the coupling", "program": "dft", "known_error": "In our tests on 56 compounds of Tl, Pb or Bi, HSE06 without spin–orbit coupling missed the measured gap by 0.5 eV on average, and was usually too wide."}, "notes": ["The change that spin–orbit coupling makes to the gap is from HSE06 made self-consistent with it.", "The gap with the coupling is the one to compare with measurement.", "In our tests on 16 gaps under 4 eV, HSE06 with the coupling was 0.2 eV narrower than measured on average, and it can be 1 eV narrower in an ionic crystal.", "Coordinates of k are in the reciprocal axes of the conventional cell.", "The remaining notes are on the crystal's structure and ground state.", "The ground state's two gaps alone don't show whether spin–orbit coupling has inverted the bands."], "values": {"band_gap_eV": 1.12, "gap_type": "indirect", "valence_top_at": "zone-boundary point k = (1, 0, 0)", "conduction_bottom_at": "zone-boundary point k = (1, 0, −0.5)", "least_direct_gap_eV": 1.36, "least_direct_gap_at": "zone-boundary point k = (1, 0, −0.5)", "band_gap_with_spin_orbit_eV": 0.48, "least_direct_gap_with_spin_orbit_eV": 0.72}, "structure": {"cell": {"a": 12.793, "b": 4.001, "c": 8.308, "beta": 112.88}, "sites": [["Bi", "2a", 0, 0, 0], ["Bi", "4i", 0.2011, 0, 0.7125], ["S", "4i", 0.1707, 0, 0.3329], ["S", "4i", 0.3634, 0, 0.0536], ["Cl", "2d", 0, 0.5, 0.5]], "relaxed_in": "r²SCAN+rVV10", "starting_structure": "a calculated one, made by putting other elements into a structure from the Materials Project or the Crystallography Open Database and relaxing it with the learned potential PET-OMat"}, "ground_state": {"method": "r²SCAN+rVV10", "program": "dft", "energy_above_hull_meV_per_atom": 11, "band_gap_eV": 0.85, "band_gap_with_spin_orbit_eV": 0.26, "magnetic_order": "none"}, "run_times": {"this_property": ["HSE06 single point with band energies, 2 runs (8 atoms): 15 s (108 k-points, bands at 5 k-points) and 26 s (48 k-points, bands at 4 k-points) on 16 vCPUs.", "HSE06+SOC single point with band energies, 2 runs (8 atoms, 48 k-points): 60 s (bands at 5 k-points) and 80 s (bands at 1 k-point) on 16 vCPUs.", "Together these used 48 vCPU-minutes."]}}